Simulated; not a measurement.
{"formula": "In8Bi3", "space_group": "C2/m", "property": "relaxed structure and formation energy", "method": {"name": "r²SCAN+rVV10", "program": "dft"}, "notes": ["The values with spin–orbit coupling rest on a further run, with no atom moved. All the others leave it out.", "The hull is built from a list of measured and predicted phases of these elements, in the same method. Most of those were relaxed by a learned potential and then loosely by DFT, which in a few left the potential's cell as it was.", "Without spin–orbit coupling, which lowers free atoms of Tl, Pb, Bi and Po, the cohesive energy is too high.", "The states at the Fermi level are averaged over about 0.1 eV.", "A label such as In1 counts that element's sites, in the structure's order.", "The formation energy is relative to fcc In and rhombohedral Bi.", "Our list of phases has no other structure of this formula, so none was compared."], "values": {"formation_energy_eV_per_atom": 0.039, "energy_above_hull_meV_per_atom": 60, "cohesive_energy_eV_per_atom": 2.58, "band_gap_eV": 0.0, "states_at_fermi_level_per_eV_per_atom": 0.47, "unenhanced_sommerfeld_coefficient_mJ_per_K2_per_mol_of_atoms": 1.11, "density_g_per_cm3": 8.38, "volume_Å3_per_atom": 27.84, "magnetic_order": "none", "formation_energy_with_spin_orbit_eV_per_atom": 0.04, "band_gap_with_spin_orbit_eV": 0.0, "states_at_fermi_level_with_spin_orbit_per_eV_per_atom": 0.47, "dimensions_of_bonding": 3, "is_polar": false, "nearest_neighbours_Å": {"In–Bi": 3.23, "In–In": 3.26}, "neighbours": {"In1": "4 Bi (2 at 3.27, 1 at 3.31 and 1 at 3.33 Å) and 8 In at 3.27 to 3.68 Å [cuboctahedron]", "In2": "4 Bi (1 at 3.23, 2 at 3.30 and 1 at 3.34 Å) and 8 In at 3.26 to 3.68 Å [cuboctahedron]", "In3": "7 In at 3.27 to 3.59 Å and 5 Bi (2 at 3.37, 1 at 3.45 and 2 at 3.72 Å) [cuboctahedron]", "In4": "8 In at 3.26 to 3.42 Å and 4 Bi (2 at 3.48 and 2 at 3.61 Å) [cuboctahedron]", "Bi1": "12 In at 3.30 to 3.61 Å [cuboctahedron]", "Bi2": "11 In at 3.23 to 3.72 Å and 1 Bi at 3.63 Å"}, "lowest_mixture_of_other_formulas": [{"formula": "InBi", "space_group": "F-43m", "share_of_atoms": 0.545, "formation_energy_eV_per_atom": -0.04, "structure_is_from": "the Materials Project"}, {"formula": "In", "share_of_atoms": 0.455}], "energy_above_that_mixture_meV_per_atom": 60}, "structure": {"cell": {"a": 10.118, "b": 5.051, "c": 12.964, "beta": 112.43}, "sites": [["In", "4i", 0.1829, 0, 0.2747], ["In", "4i", 0.2743, 0, 0.9165], ["In", "4i", 0.3613, 0, 0.5448], ["In", "4i", 0.4588, 0, 0.1849], ["Bi", "2a", 0, 0, 0], ["Bi", "4i", 0.0953, 0, 0.6504]], "relaxed_in": "r²SCAN+rVV10", "before_relaxation": {"source": "a calculated one from the Alexandria database", "space_group": "C2/m", "cell": {"a": 10.754, "b": 4.822, "c": 12.951, "beta": 106.85}, "sites": [["In", "4i", 0.1722, 0, 0.2674], ["In", "4i", 0.2723, 0, 0.9089], ["In", "4i", 0.3693, 0, 0.5487], ["In", "4i", 0.4484, 0, 0.183], ["Bi", "2a", 0, 0, 0], ["Bi", "4i", 0.1045, 0, 0.6358]]}}, "notes_on_the_results": {"notes": ["DFT reaches this structure both by itself and after a learned potential has taken the relaxation's first steps. No distortion of lower symmetry was looked for, except any that an order of spins or orbitals brings, so the crystal may be unstable against one.", "The InBi in the mixture lies 13 meV per atom below a measured form, which is in space group P4/nmm (COD 9008957).", "No lower state came from starting with parallel or opposed spins."], "on_the_method": {"known_error": "On compounds with a large volume per atom in our tests, it missed measured formation enthalpies by 0.06 eV per atom and volumes by 1.7% on average. Its competing phases and elements may have used any of our builds. Put on one zero, their energies agreed within 0.13 meV per atom in nine of ten, but about one magnetic run in fifty ended in another state."}}, "run_times": {"relaxation_and_ground_state": ["The learned potential PET-MAD, first guess at the structure, which DFT may not use (11 atoms): 10 s on 4 vCPUs (AMD EPYC).", "r²SCAN+rVV10 single point, 2 runs (11 atoms, 36 k-points, spin-polarised): 19 to 20 s each on 4 vCPUs (AMD EPYC).", "r²SCAN+rVV10 single point, 9 runs: from 8 s (11 atoms, 120 k-points, light settings) to 16 s (22 atoms, 60 k-points, spin-polarised, light settings) on 16 vCPUs (AMD EPYC), summing to 1.9 min.", "r²SCAN+rVV10 relaxation, 6 runs (11 atoms): from 6 s (54 k-points, 2 steps) to 43 s (288 k-points, 11 steps) on 16 vCPUs (AMD EPYC), summing to 2.0 min.", "r²SCAN+rVV10 single point with band energies (11 atoms, 162 k-points, bands at 232 k-points): 25 s on 16 vCPUs (AMD EPYC).", "r²SCAN+rVV10 single point with density of states (11 atoms, 72 k-points, 576-point k-mesh for the density of states): 11 s on 16 vCPUs (AMD EPYC).", "r²SCAN+rVV10+SOC single point with density of states (11 atoms, 72 k-points, 576-point k-mesh for the density of states): 45 s on 16 vCPUs (AMD EPYC).", "Together these used 88 vCPU-minutes."]}}